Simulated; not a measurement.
{"formula": "EuTiO3", "space_group": "I4/mcm", "property": "band gap", "method": {"name": "HSE06, without phonons or spin–orbit coupling", "program": "our DFT code", "known_error": "In our tests on three rock-salt chalcogenides of divalent europium, HSE06's gap was 1 to 1.5 eV narrower than the measured one, and we have no test on its other compounds."}, "notes": ["With divalent europium this gap depends on the code: VASP's is usually about 0.3 eV narrower than our DFT code's.", "HSE06 with spin–orbit coupling isn't set up here for magnets.", "The remaining notes are on the crystal's structure and ground state.", "r²SCAN can make the volume of a compound of divalent Eu 5% too small.", "r²SCAN can choose the wrong magnetic order in a metal."], "caution": "The crystal's structure or ground state is in some doubt; see the notes after the results.", "values": {"band_gap_eV": 0.52, "gap_type": "direct", "valence_top_at": "Γ", "conduction_bottom_at": "Γ", "least_direct_gap_eV": 0.52, "band_gap_with_spin_orbit_eV": null}, "structure": {"cell": {"a": 5.473, "c": 7.869}, "sites": [["Eu", "4b", 0, 0.5, 0.25], ["Ti", "4c", 0, 0, 0], ["O", "4a", 0, 0, 0.25], ["O", "8h", 0.2073, 0.7073, 0]], "relaxed_in": "r²SCAN", "starting_structure": "a calculated one from the Materials Project"}, "ground_state": {"method": "r²SCAN", "program": "our DFT code", "energy_above_hull_meV_per_atom": 0, "band_gap_eV": 0.0, "magnetic_order": "antiferromagnetic"}, "notes_on_the_results": {"notes": ["The structure was relaxed as a metal's, since r²SCAN leaves it no gap.", "The remaining notes are on the crystal's structure and ground state.", "r²SCAN puts europium's filled 4f states too high, which often closes a gap. In that functional the crystal's electrons nearly fill whole bands, so the real one may well be a semiconductor."]}, "run_times": {"this_property": ["Our DFT code, HSE06 single point with band energies, 2 runs (10 atoms, 5×5×5 k-mesh, spin-polarised): 31 s (bands at 3 k-points) and 44 s (bands at 8 k-points) on 16 vCPUs (AMD EPYC).", "Our DFT code, PBEsol+U single point (10 atoms, 3×3×3 k-mesh, spin-polarised): 6 s on 4 vCPUs (AMD EPYC).", "Our DFT code, HSE06 single point (10 atoms, 5×5×5 k-mesh, spin-polarised): 39 s on 16 vCPUs (Intel Xeon).", "Together these used 31 vCPU-minutes."]}}